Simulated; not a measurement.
{"formula": "Nb2ZnC", "space_group": "P6_3/mmc", "property": "Bader charges", "method": {"name": "r²SCAN, with Bader's analysis of the density", "program": "our DFT code", "known_error": "In our tests on over 100 crystals, our DFT code's and VASP's mean charges of an element differed by 0.01 e in the median, and by about 0.3 e at most, in perchlorates, where our DFT code's match a calculation with all the electrons."}, "notes": ["A Bader charge is not an oxidation state: in a salt it's usually smaller, and in an alloy it also counts how the atoms share the space.", "Our own script averages the atoms' charges, and gives any maximum of the density on a bond between two like atoms of a non-metal or metalloid to those atoms.", "Electrons between the atoms, as in an electride, count as an atom's unless the density has a maximum there."], "values": {"mean_charges_e": {"Nb": 1.27, "Zn": -0.64, "C": -1.9}, "mean_basin_volumes_Å3": {"Nb": 14.1, "Zn": 18.8, "C": 11.2}}, "structure": {"cell": {"a": 3.138, "c": 13.624}, "sites": [["Nb", "4f", "1/3", "2/3", 0.5885], ["Zn", "2c", "1/3", "2/3", 0.25], ["C", "2a", 0, 0, 0]], "relaxed_in": "r²SCAN", "starting_structure": "a calculated one from the Open Quantum Materials Database"}, "ground_state": {"method": "r²SCAN", "program": "our DFT code", "energy_above_hull_meV_per_atom": 81, "magnetic_order": "none"}, "run_times": {"this_property": ["Our DFT code, r²SCAN single point with Bader charges (8 atoms, 1,024 k-points): 22 s on 4 vCPUs (AMD EPYC)."]}}